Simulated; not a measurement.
{"formula": "Mn5Si3", "space_group": "P6_3/mcm", "property": "relaxed structure and ground state", "method": {"name": "r²SCAN", "program": "VASP 6.6.1", "in_general": "The crystal is relaxed with density functional theory in VASP, a plane-wave PAW code, using r²SCAN, a meta-GGA functional, with spin. DFT starts from a learned potential's guess (PET-MAD or PET-OMat) where that lies near the starting structure, and from the starting structure too where the guess goes far. A few collinear magnetic orders are tried wherever a moment survives, and the relaxation keeps the starting symmetry unless such an order lowers it. All this is at 0 K, for perfectly ordered crystals, without zero-point energy, spin–orbit coupling, a Hubbard U or long-range dispersion forces. VASP gives the energies, forces and stresses, and our own optimiser moves the atoms and the cell, with the stress corrected for the finite cutoff.", "caveats": ["In our tests r²SCAN made most magnetic metals' net moments too large, a few by over half. A weak moment can be several times too large, and even a large one may not be real."]}, "notes": ["In our tests r²SCAN made most magnetic metals' net moments too large, a few by over half. A weak moment can be several times too large, and even a large one may not be real."], "values": {"volume_Å3_per_atom": 12.64, "density_g_per_cm3": 5.9, "formation_energy_eV_per_atom": -0.372, "cohesive_energy_eV_per_atom": 4.14, "band_gap_eV": 0.0, "magnetic_order": "ferromagnetic", "net_spin_moment_μB_per_formula_unit": 14.0, "largest_atomic_spin_moment_μB": 3.25}, "structure": {"cell": {"a": 6.959, "c": 4.821}, "sites": [["Mn", "4d", "1/3", "2/3", 0], ["Mn", "6g", 0.2427, 0, 0.25], ["Si", "6g", 0.5998, 0, 0.25]], "relaxed_in": "r²SCAN", "starting_structure": "a measured one from the Crystallography Open Database", "before_relaxation": {"space_group": "P6_3/mcm", "cell": {"a": 6.91, "c": 4.814}, "sites": [["Mn", "4d", "1/3", "2/3", 0], ["Mn", "6g", 0.2358, 0, 0.25], ["Si", "6g", 0.5992, 0, 0.25]]}}, "measured": ["Measured at an unlisted temperature: a = 6.910 Å and c = 4.814 Å (Acta Chemica Scandinavica, 1960; COD 9016260). The relaxed volume is 1.6% larger. In the measured cell, the relaxed fractional coordinates put every atom within 0.05 Å of its measured place."], "notes_on_the_results": {"notes": ["Relaxed Mn₅Si₃: space group P6_3/mcm, 16 atoms in the primitive cell, 12.64 Å³ per atom, 5.90 g/cm³", "Neighbours: Mn1 has 8 Mn (2 at 2.41 and 6 at 2.95 Å) and 6 Si at 2.44 Å. Mn2 has 5 Si (2 at 2.43, 1 at 2.48 and 2 at 2.65 Å) and 10 Mn (2 at 2.93, 4 at 2.94 and 4 at 2.95 Å). Si has 9 Mn at 2.43 to 2.65 Å and 2 Si at 2.78 Å.", "Formation energy: −0.372 eV per atom, from antiferromagnetic δ-Mn (space group Im-3m, lower in r²SCAN than its usual form) and Si (space group Fd-3m).", "Cohesive energy: 4.14 eV per atom, from free atoms. The elements' own are Mn 3.23, Si 4.67.", "Magnetism: ferromagnetic, with a net moment of 14.00 μB per formula unit (μ₀M = 1.614 T). The moments within atomic spheres, whose radii are about 0.4 of each atom's shortest bond and so grow with it, are Mn1 2.33, Mn2 3.25, Si −0.17 μB.", "This is the lowest state found from 15 collinear starts. On the structure relaxed from parallel spins, rougher runs with fewer k-points give the states these energies in meV per Mn, by the share of pairs that are opposed: parallel, 0; half of Mn1–Mn1 at 2.41 Å, none of Mn2–Mn2 at 2.93 Å, half at 2.94 Å and 1/4 of Mn1–Mn2 at 2.95 Å, +94; none of Mn1–Mn1 at 2.41 Å, none of Mn2–Mn2 at 2.93 Å, none at 2.94 Å and all of Mn1–Mn2 at 2.95 Å, +101; all of Mn1–Mn1 at 2.41 Å, none of Mn2–Mn2 at 2.93 Å, all at 2.94 Å and half of Mn1–Mn2 at 2.95 Å, +201. With each relaxed and with the full k-points, the best other state lies 89 meV per Mn higher. The list leaves out further states, from +105 up.", "Band gap (r²SCAN): none, so it is a metal. The density of states at the Fermi level, averaged over about 0.1 eV, is 0.36 per eV per atom. Its spin polarisation is 10%, in favour of the minority spin."]}, "run_times": {"this_calculation": ["VASP, r²SCAN single point, 8 runs (16 atoms, spin-polarised, light settings): from 5.4 min (36 k-points) to 13 min (288 k-points) on 4 vCPUs (AMD EPYC), summing to 80 min.", "VASP, r²SCAN single point, 14 runs (spin-polarised): from 4.7 min (16 atoms, 175 k-points, light settings) to 2.0 h (32 atoms, 150 k-points) on 16 vCPUs, summing to 6.9 h.", "The learned potential PET-OMat, finite-difference Hessian to precondition DFT's relaxation, 3 runs: from 9 s to 20 s (both of those: 16 atoms) on 4 vCPUs (AMD EPYC), summing to 47 s.", "VASP, r²SCAN relaxation, 2 runs (16 atoms, spin-polarised): 19 min (175 k-points, 6 steps) and 80 min (150 k-points, 7 steps) on 16 vCPUs.", "VASP, r²SCAN relaxation (32 atoms, 75 k-points, spin-polarised, 5 steps): 40 min on 32 vCPUs (AMD EPYC).", "VASP, r²SCAN single point with band energies (16 atoms, 288 k-points, bands at 78 k-points, spin-polarised): 15 min on 16 vCPUs (AMD EPYC).", "Together these used 167 vCPU-hours."]}}